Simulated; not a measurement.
{"formula": "YWN3", "space_group": "P2_1/m", "property": "point defect", "of": {"defect": "Y on W's site"}, "method": {"name": "r²SCAN supercell at one k-point, searched from several starting structures in PBEsol, relaxed in VASP, given its energies by single points in our DFT code, corrected for its size, and set against HSE06's band edges", "program": "VASP 6.6.1 for the supercells' structures, with our DFT code for their energies, our DFT code for the band edges and the permittivity, and pydefect 0.10.1 for the correction", "known_error": "This sort of defect wasn't checked systematically, but donors' levels deeper than 0.1 eV were 0.4 eV from measured ones on average, and anion vacancies' 0.6 eV; formation energies were 0.5 eV off for Schottky and Frenkel pairs, nearly all in halides, and a like calculation of neutral oxygen vacancies was 0.8 eV off. All those tests but the oxygen vacancies' had VASP's energies for the supercells, and not our DFT code's. The cells weren't relaxed again in our DFT code, which would usually change the energies only slightly. A capture's relaxation and emission peak are more sensitive to that."}, "notes": ["Charges from +3 to −3 were calculated, in a supercell of 80 atoms whose images lie 10.9 Å apart. There, at one mean-value k-point, away from Γ, VASP relaxed 25 defect structures with PBEsol, and then, with r²SCAN, the best at each charge that the defect held. A relaxation stops, often at its first step in the second functional, once it is predicted to gain under 4 meV more in the first or 8 meV in the second, and that gain is counted. One that runs out of steps may have up to 50 meV left. The size correction (after Kumagai and Oba) uses a static permittivity of 13 to 24 by axis.", "The remaining notes are on the crystal's structure and ground state.", "The gap in r²SCAN is typically 20 to 30% too narrow, by our tests."], "caution": "Some of these results are doubtful; see the notes after them.", "structure": {"cell": {"a": 5.714, "b": 3.633, "c": 7.924, "beta": 108.28}, "sites": [["Y", "2e", 0.2015, 0.25, 0.3998], ["W", "2e", 0.3847, 0.25, 0.8197], ["N", "2e", 0.0728, 0.25, 0.6539], ["N", "2e", 0.5612, 0.25, 0.6637], ["N", "2e", 0.6324, 0.25, 0.0904]], "relaxed_in": "r²SCAN", "starting_structure": "a calculated one from the Materials Project"}, "values": {"host_band_gap_eV": 2.39, "stable_charges": null, "transition_levels": [{"charges": "+2/+1", "above_valence_band_eV": null, "below_conduction_band_eV": null}, {"charges": "+1/-3", "above_valence_band_eV": null, "below_conduction_band_eV": null}], "formation_energy_with_fermi_level_at_valence_band_top_eV": {"+3": null, "+2": null, "+1": null, "0": null, "-1": null, "-2": 7.84, "-3": 9.07}, "formation_energy_with_fermi_level_in_mid_gap_eV": null, "growth_for_these_energies": {"chemical_potentials_from_elements_at_0_K_eV": {"Y": -2.91, "W": 0.0}, "in_equilibrium_with": ["elemental W", "solid YN from the Materials Project"]}, "unpaired_electrons": {"+2": null, "+1": null, "-3": 0}, "capture_of_a_carrier": {"charge_before": -3, "captures": "hole", "zero_phonon_line_eV": 1.23, "relaxation_energy_eV": 0.41, "mean_phonon_energy_meV": 36, "huang_rhys_factor": 11.4, "classical_barrier_to_nonradiative_capture_eV": 0.41, "emission_peak_if_radiative_eV": 0.82, "emission_width_at_300_K_eV": 0.37}}, "ground_state": {"method": "r²SCAN", "program": "our DFT code", "energy_above_hull_meV_per_atom": 36, "magnetic_order": "none"}, "notes_on_the_results": {"notes": ["Aligned by the mean electrostatic potential, HSE06's valence-band top lies 0.42 eV below r²SCAN's, and its conduction-band bottom 0.27 eV above r²SCAN's, whose gap is 1.70 eV with the supercell's settings. These values leave out spin–orbit coupling, which hardly changes the ground state's gap. Unless it is said below, a deep level stays put while those edges move, so its depth changes by that edge's shift.", "The formation energies and levels are from single points in our DFT code with r²SCAN, at the same k-point, on the structures that VASP relaxed: the perfect cell's and the defect's at charges of +3, +2, +1, 0, −1, −2 and −3. The elements' energies are our DFT code's too, as the chemical potentials are. The structures, the spins, the orbitals that decide which states count and the relaxation that follows a capture are VASP's. So are r²SCAN's own gap and band edges above.", "At a charge of −3, it has 5 N at 2.15 to 2.34 Å, where W had 5 N at 1.82 to 2.17 Å. At a charge of +1, it has 5 N at 2.17 to 2.29 Å, where W had 5 N at 1.82 to 2.17 Å, and lies 0.3 Å off the site, and one N atom has moved 1.8 Å off its site, and two N have formed a bond of 1.28 Å. At a charge of +2, with one unpaired electron and 69% of the atoms' spin on two N, it has 5 N at 2.12 to 2.41 Å, where W had 5 N at 1.82 to 2.17 Å, and lies 0.5 Å off the site, and one N atom has moved 2.0 Å off its site, and two N have formed a bond of 1.19 Å.", "At a charge of +3 it or the atoms near it can rearrange, but the best such structure that was found didn't come out stable: it has 5 N at 2.13 to 2.42 Å, where W had 5 N at 1.82 to 2.17 Å, and lies 0.5 Å off the site, and one Y atom has moved 1.2 Å away from the defect's site, and two N have formed a bond of 1.18 Å.", "By these energies the crystal can't form from N₂ at 1000 K and 1 bar (−1.03 eV for N), so the growth that needs the least of that gas is taken, whether or not it is the best.", "At a charge of −3 the defect can capture a hole from the valence-band top, which frees 1.23 eV. The atoms then move, by 3.0 amu^½ Å in mass-weighted distance, and give 0.41 eV to phonons, so the emission peaks at 0.82 eV. Of that relaxation, 0.12 eV is the correction for the cell's size, mostly for the ions' polarisation beyond it. The motion and its forces are only those within the cell. By the forces that set off that motion, the phonons' mean energy is 36 meV, and so the Huang–Rhys factor is 11. That makes the band 0.29 eV wide at half its height in the cold, and 0.37 eV at 300 K. The two states' parabolas cross 0.41 eV up, which is the classical barrier to capture without light. Any error in HSE06's gap passes into these energies. This capture is at the level (−2/−3), 1.23 eV above the valence-band top and 1.16 eV below the conduction-band bottom. That isn't among the levels above, since the state at a charge of −2 didn't come out stable. In that state, with one unpaired electron and 56% of the atoms' spin on two N, it has 5 N at 2.16 to 2.34 Å, where W had 5 N at 1.82 to 2.17 Å. Stiff modes rule the phonons' mean energy, so the Huang–Rhys factor is a lower bound. In our tests in GaN, this method's emission peaks were 0.15 to 0.9 eV too low.", "This Y has no valence electron left to give once the defect's charge is −3, so at +1 the further holes are on the host's atoms. Only the nearest neighbours are listed, so longer bonds may be left out. Where Y has a partly filled d shell, its levels are less sure, since r²SCAN misplaces such a shell.", "With two or more holes, this defect may have a lower structure than the search found, since the atoms around it can then bond or move in more ways than were tried. So the values that this is likeliest to change aren't given, and the others are for the structures that were found.", "The remaining notes are on the crystal's structure and ground state.", "The crystal lies 36 meV per atom above another structure of this formula, one from our own calculations in space group Pnma."]}, "run_times": {"this_property": ["Our DFT code, r²SCAN single point (10 atoms, 60 k-points): 7 s on 4 vCPUs (AMD EPYC).", "Our DFT code, HSE06 single point with band energies (10 atoms, 60 k-points, bands at 1 k-point): 62 s on 16 vCPUs (AMD EPYC).", "Our DFT code, r²SCAN single point with band energies (10 atoms, 120 k-points, bands at 4 k-points): 9 s on 4 vCPUs (AMD EPYC).", "Our DFT code, r²SCAN DFPT Γ-point phonons, permittivity and Born charges with their ground state (10 atoms, 96 k-points, further k-points of its own for the field's response): 36 s on 16 vCPUs (AMD EPYC).", "pydefect, finite-size charge corrections, 29 runs: 2 to 4 s each on 4 vCPUs, summing to 87 s.", "Our DFT code, r²SCAN single point, 8 runs (80 atoms, 1 k-point): from 19 s (charged cell) to 2.9 min (spin-polarised, charged cell) on 4 vCPUs (Intel Xeon), summing to 10 min.", "Its runs, timed or not, include those on the perfect crystal, and any on an element, but not those behind its hull of competing phases."]}}